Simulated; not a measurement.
{"formula": "Mn5Rh", "space_group": "Amm2", "property": "electric field gradients and quadrupole couplings", "method": {"name": "r²SCAN", "program": "dft", "known_error": "In our tests on 74 crystals, none a known magnet or with a U, 83 quadrupole couplings lay typically 10% from the measured ones, but small ones can be far off, and in four salts with nearly degenerate d orbitals Fe's Mössbauer splittings were mostly 1.6 to 3 times too large."}, "notes": ["The gradients are for atoms at rest. Vzz is the tensor's principal value of largest size. A coupling is the size of eQVzz/h, for the isotope's tabulated quadrupole moment Q (Stone, IAEA, INDC(NDS)-0833, 2021). A site's number counts its element's sites in the structure's order.", "The gradients are those of the magnetic state, whose order, uneven filling of the orbitals or slight distortion can give a site a gradient or an asymmetry that the structure's symmetry forbids. Where it makes a site's atoms differ, the largest is given. An NQR line leaves out the hyperfine field of that order, which would split it.", "The remaining notes are on the crystal's structure and ground state.", "r²SCAN can give a metal moments that are too large, or that the real one lacks, and can choose the wrong order.", "r²SCAN's large moments on Mn made several metals' volumes over 5% too large in our tests."], "caution": "Some of these results are doubtful; see the notes after them.", "values": {"sites": {"Mn1": {"Vzz_1e21_V_per_m2": 0.85, "asymmetry": 0.31, "Vzz_axis": "along b (towards a neighbouring Mn)", "isotope": "55Mn", "quadrupole_coupling_size_MHz": 6.81, "highest_NQR_line_MHz": 2.01}, "Mn2": {"Vzz_1e21_V_per_m2": -1.52, "asymmetry": 0.29, "Vzz_axis": "along a", "isotope": "55Mn", "quadrupole_coupling_size_MHz": 12.1, "highest_NQR_line_MHz": 3.58}, "Mn3": {"Vzz_1e21_V_per_m2": 1.74, "asymmetry": 0.87, "Vzz_axis": "along a", "isotope": "55Mn", "quadrupole_coupling_size_MHz": 13.9, "highest_NQR_line_MHz": 3.75}, "Rh": {"Vzz_1e21_V_per_m2": 3.76, "asymmetry": 0.53}}}, "structure": {"cell": {"a": 4.436, "b": 8.377, "c": 4.603}, "sites": [["Mn", "2a", 0, 0, 0], ["Mn", "4d", 0, 0.1661, 0.4726], ["Mn", "4e", 0.5, 0.1701, 0.86], ["Rh", "2b", 0.5, 0, 0.3638]], "relaxed_in": "r²SCAN", "starting_structure": "a guess, made by putting other elements into a known structure and scaling its cell"}, "ground_state": {"method": "r²SCAN", "program": "dft", "energy_above_hull_meV_per_atom": 37, "magnetic_order": "antiferromagnetic"}, "notes_on_the_results": {"notes": ["By Löwdin's projections, Mn1's d orbitals hold 5.57 electrons, and dxy + dx²−y² − (dxz + dyz)/2 − dz² is −0.01, with z along the axis of Vzz; Mn2's d orbitals hold 5.59 electrons, and dxy + dx²−y² − (dxz + dyz)/2 − dz² is +0.01, with z along the axis of Vzz; Mn3's d orbitals hold 5.57 electrons, and dxy + dx²−y² − (dxz + dyz)/2 − dz² is +0.01, with z along the axis of Vzz. These counts move charge from anions to cations, so they compare only between sites with like neighbours, and to about 0.03 electron. A positive imbalance makes Vzz more positive, but uneven p orbitals, which aren't counted, often outweigh it.", "At Rh, a coarser mesh of k-points may change the gradient by up to a quarter, or by 0.04 × 10²¹ V/m² where it is small.", "Where the asymmetry is near 1, Vzz's sign and axis say little.", "The remaining notes are on the crystal's structure and ground state.", "The crystal's relaxation began in space group P-62m with 6 atoms in the primitive cell, and didn't keep that symmetry.", "Another structure of this formula, one from Alexandria in space group Cmmm, lies 15 meV per atom below the crystal."]}, "run_times": {"this_property": ["r²SCAN single point with electric field gradients, 2 runs (12 atoms, spin-polarised): 75 s (1,100 k-points) and 91 s (540 k-points) on 16 vCPUs (Intel Xeon).", "r²SCAN single point (12 atoms, 540 k-points, spin-polarised): 30 s on 16 vCPUs (AMD EPYC).", "Together these used 52 vCPU-minutes."]}}